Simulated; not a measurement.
{"formula": "Ge4Se3S", "space_group": "P-1", "property": "point defect", "of": {"defect": "F on S's site"}, "method": {"name": "r²SCAN+rVV10 supercell at one k-point, searched from several starting structures in PBEsol, corrected for its size, and set against HSE06's band edges, with the energies of the states that are stable or nearly so from a larger supercell of 144 atoms", "program": "VASP 6.6.1, with our DFT code for the band edges and the permittivity, and pydefect 0.10.1 for the correction", "known_error": "Twenty donors' levels were 0.15 eV from measured ones on average, but the seven deeper than 0.1 eV were 0.4 off and the worst 1.4; formation energies were 0.5 eV off for Schottky and Frenkel pairs, nearly all in halides, and a like calculation of neutral oxygen vacancies was 0.8 eV off; those tests had no larger supercell."}, "notes": ["Charges from +1 to −1 were calculated, in a supercell of 64 atoms whose images lie 11.8 Å apart. There, at one mean-value k-point, away from Γ, VASP relaxed eleven defect structures with PBEsol, and then, with r²SCAN+rVV10, the best at each charge that the defect held. A relaxation stops, often at its first step in the second functional, once it is predicted to gain under 4 meV more in the first or 8 meV in the second, and that gain is counted. One that runs out of steps may have up to 50 meV left. The size correction (after Kumagai and Oba) uses a static permittivity of 17 to 22 by axis.", "F₂ is taken as no richer than at 1000 K and 1 bar, and all else is at 0 K.", "Only the nearest neighbours are listed, so longer bonds may be left out.", "The remaining notes are on the crystal's structure and ground state.", "The gap in r²SCAN+rVV10 is typically 20 to 30% too narrow, by our tests."], "caution": "Some of these results are doubtful; see the notes after them.", "structure": {"cell": {"a": 5.877, "b": 5.877, "c": 11.481, "alpha": 101.78, "beta": 102.24, "gamma": 100.62}, "sites": [["Ge", "2i", 0.1279, 0.2457, 0.1247], ["Ge", "2i", 0.2415, 0.6162, 0.6207], ["Ge", "2i", 0.244, 0.8698, 0.3799], ["Ge", "2i", 0.3624, 0.255, 0.8678], ["Se", "2i", 0.2074, 0.6968, 0.1511], ["Se", "2i", 0.2975, 0.8065, 0.8499], ["Se", "2i", 0.3034, 0.2988, 0.3547], ["S", "2i", 0.1889, 0.2113, 0.6501]], "relaxed_in": "r²SCAN+rVV10", "starting_structure": "an ordered model of a disordered alloy, made by putting other elements into a structure from the Materials Project or the Crystallography Open Database and relaxing it with the learned potential PET-OMat"}, "values": {"host_band_gap_eV": 1.45, "stable_charges": [1, -1], "transition_levels": [{"charges": "+1/-1", "above_valence_band_eV": 0.97, "below_conduction_band_eV": 0.48}], "formation_energy_with_fermi_level_at_valence_band_top_eV": {"+1": 0.59, "0": 1.83, "-1": 2.54}, "formation_energy_with_fermi_level_in_mid_gap_eV": 1.32, "growth_for_these_energies": {"favours_the_defect": "most", "chemical_potentials_from_elements_at_0_K_eV": {"F": -3.33, "S": -0.6}, "in_equilibrium_with": ["the phases into which the crystal would decompose, in its place", "elemental Ge", "solid GeSe from Alexandria", "solid Ge₃F₈ from the Materials Project"]}, "capture_of_a_carrier": {"charge_before": 0, "captures": "electron", "zero_phonon_line_eV": 0.75, "relaxation_energy_eV": 0.36, "mean_phonon_energy_meV": 9, "huang_rhys_factor": 38.0, "classical_barrier_to_nonradiative_capture_eV": 0.11, "emission_peak_if_radiative_eV": 0.39, "emission_width_at_300_K_eV": 0.32}}, "ground_state": {"method": "r²SCAN+rVV10", "program": "our DFT code", "energy_above_hull_meV_per_atom": 31, "magnetic_order": "none"}, "notes_on_the_results": {"notes": ["Aligned by the mean electrostatic potential, HSE06's valence-band top lies 0.15 eV below r²SCAN+rVV10's, and its conduction-band bottom 0.21 eV above r²SCAN+rVV10's, whose gap is 1.10 eV with the supercell's settings. Unless it is said below, a deep level stays put while those edges move, so its depth changes by that edge's shift.", "With r²SCAN+rVV10, VASP also relaxed the states that are stable or nearly so in a larger supercell, of 144 atoms whose images lie 15.6 Å apart, and corrected them likewise. That changed their energies by −0.02 eV at +1, +0.05 eV at 0 and +0.03 eV at −1. The results include those changes, while the structures, the relaxation that follows a capture and any other state's energy are the first cell's. Counting from the valence-band top, the first cell alone gave (+1/−1) at 0.95 eV.", "The level (+1/−1) takes more than one electron at once (negative U), and there the charge 0 lies 0.27 eV higher.", "At a charge of +1, it has 2 Ge at 2.04 to 2.09 Å, where S had 3 Ge at 2.44 Å, and lies 0.8 Å off the site, and one Ge atom has moved 1.0 Å away from the defect's site. At a charge of −1, it has 2 Ge at 2.05 Å, where S had 3 Ge at 2.44 Å, and lies 0.7 Å off the site, and one Ge atom has moved 1.1 Å towards the defect's site.", "These energies put the crystal 31 meV per atom above its competing phases of other formulas, so it is taken as level with them, which narrows the chemical potentials' range or fixes them.", "At a charge of 0 the defect can capture an electron from the conduction-band bottom, which frees 0.75 eV. The atoms then move, by 8.1 amu^½ Å in mass-weighted distance, and give 0.36 eV to phonons, so the emission peaks at 0.39 eV. Of that relaxation, 0.03 eV is the correction for the cell's size, mostly for the ions' polarisation beyond it. The motion and its forces are only those within the cell. By the forces that set off that motion, the phonons' mean energy is 9 meV, and so the Huang–Rhys factor is 38. That makes the band 0.14 eV wide at half its height in the cold, and 0.32 eV at 300 K. The two states' parabolas cross 0.11 eV up, which is the classical barrier to capture without light. Any error in HSE06's gap passes into these energies. This capture is at the level (0/−1), 0.70 eV above the valence-band top and 0.75 eV below the conduction-band bottom. That isn't among the levels above, since the state at a charge of 0 misses being stable by 0.27 eV where it comes nearest. In that state, with one unpaired electron and 44% of the atoms' spin on one Ge, it has 2 Ge at 1.98 to 2.14 Å, where S had 3 Ge at 2.44 Å, and lies 0.8 Å off the site. Stiff modes rule the phonons' mean energy, so the Huang–Rhys factor is a lower bound. In our tests in GaN, this method's emission peaks were 0.15 to 0.9 eV too low."]}, "run_times": {"this_property": ["Our DFT code, r²SCAN single point (16 atoms, 32 k-points): 13 s on 4 vCPUs (AMD EPYC).", "Our DFT code, r²SCAN single point (16 atoms, 140 k-points): 18 s on 16 vCPUs (AMD EPYC).", "Our DFT code, r²SCAN single point with band energies, 3 runs (16 atoms): from 8 s (60 k-points, bands at 4 k-points) to 20 s (32 k-points, bands at 133 k-points) on 16 vCPUs (AMD EPYC), summing to 41 s.", "Our DFT code, r²SCAN single point with band energies (16 atoms, 32 k-points, bands at 15 k-points): 17 s on 4 vCPUs (AMD EPYC).", "Our DFT code, HSE06 single point with band energies (16 atoms, 60 k-points, bands at 9 k-points): 6.8 min on 32 vCPUs (AMD EPYC).", "Our DFT code, r²SCAN DFPT Γ-point phonons, permittivity and Born charges with their ground state (16 atoms, 84 k-points, 216-point k-mesh for the density and further k-points of its own for the field's response): 7.6 min on 16 vCPUs (AMD EPYC).", "pydefect, finite-size charge corrections, 14 runs: 2 to 3 s each on 4 vCPUs (AMD EPYC), summing to 38 s.", "Its runs, timed or not, include those on the perfect crystal, and any on an element, but not those behind its hull of competing phases."]}}